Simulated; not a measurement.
{"formula": "PdAuBi6", "space_group": "R-3", "property": "plasma frequency and Fermi velocity", "method": {"name": "r²SCAN+rVV10", "program": "The DFT code and BoltzTraP2 26.3.1", "known_error": "In our tests on 28 metals, its plasma frequencies missed the measured ones by 13% in the median and were mostly too high, most of all in the magnets Fe and FeSn, at 1.7 and 2.6 times the measured."}, "notes": ["The sums over the Fermi surface are at 300 K, without spin–orbit coupling. The plasma frequency is Drude's, unscreened. All electrons are taken to have one mean free path λ, which isn't calculated. Correlations that make electrons heavier are left out."], "caution": "Some of these results are doubtful; see the notes after them.", "values": {"plasma_frequency_eV": 5.32, "rms_fermi_velocity_1e5_m_per_s": 8.11, "resistivity_times_mean_free_path_1e-16_ohm_m2": 15.1, "lowest_plasma_frequency_eV": 5.21, "highest_plasma_frequency_eV": 5.53, "resistivity_times_mean_free_path_along_best_axis_1e-16_ohm_m2": 14.6, "resistivity_times_mean_free_path_along_worst_axis_1e-16_ohm_m2": 15.4}, "structure": {"cell": {"a": 7.006, "c": 15.675}, "sites": [["Pd", "3a", 0, 0, 0], ["Au", "3b", 0, 0, 0.5], ["Bi", "18f", 0.0104, 0.2917, 0.7489]], "relaxed_in": "r²SCAN+rVV10", "starting_structure": "a calculated one from the Alexandria database"}, "ground_state": {"method": "r²SCAN+rVV10", "program": "dft", "energy_above_hull_meV_per_atom": 64, "magnetic_order": "none"}, "notes_on_the_results": {"notes": ["The plasma frequency is 5.21 eV in the ab plane and 5.53 along c, with a root mean square of 5.32. On their own k-mesh, these sums have 0.46 states per eV and atom at the Fermi level.", "The resistivity times λ is 15.4 × 10⁻¹⁶ Ω m² in the ab plane and 14.6 along c, with a harmonic mean of 15.1.", "A check of the slopes at some points suggests that the interpolation makes the plasma frequency about 4% too low.", "The remaining notes are on the crystal's structure and ground state.", "Spin–orbit coupling takes the ground state's density of states at the Fermi level from 0.43 to 0.53 per eV per atom."]}, "run_times": {"this_property": ["r²SCAN+rVV10 single point with band energies, 20 runs (8 atoms, 6×6×6 k-mesh): from 7 s (bands at 60 k-points) to 66 s (bands at 1,545 k-points) on 16 vCPUs (AMD EPYC), summing to 11 min.", "BoltzTraP2, band interpolation and Boltzmann transport, 4 runs (8 atoms, 6 bands): from 5 s (60 irreducible k-points) to 19 s (1,342 irreducible k-points) on 4 vCPUs (AMD EPYC), summing to 42 s.", "BoltzTraP2, band interpolation and Boltzmann transport, 2 runs (8 atoms, 6 bands): 1.9 min (4,075 irreducible k-points) and 11 min (12,364 irreducible k-points) on 32 vCPUs (AMD EPYC).", "Together these used 9.8 vCPU-hours."]}}